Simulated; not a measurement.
{"formula": "NH4Sc(NH3)F4", "space_group": "C2", "property": "electric field gradients and quadrupole couplings", "method": {"name": "r²SCAN+rVV10", "program": "dft", "known_error": "In our tests on 74 crystals, 83 quadrupole couplings of various elements lay typically 10% from the measured ones, and within 25% four times in five, though small ones can be far off."}, "notes": ["The gradients are for atoms at rest. Vzz is the tensor's principal value of largest size. A coupling is the size of eQVzz/h, for the isotope's tabulated quadrupole moment Q (Stone, IAEA, INDC(NDS)-0833, 2021). A site's number counts its element's sites in the structure's order.", "Our tests had no ²H, and no ¹⁴N in a molecule. Where water or a CH₃, NH₃ or NH₄ group turns, a measured coupling is an average, and can be far smaller.", "The remaining notes are on the crystal's structure and ground state.", "The gap in r²SCAN+rVV10 is typically 20 to 30% too narrow, by our tests."], "caution": "Some of these results are doubtful; see the notes after them.", "values": {"sites": {"Sc1": {"Vzz_1e21_V_per_m2": -4.64, "asymmetry": 0.27, "Vzz_axis": "along b (towards a neighbouring F)", "isotope": "45Sc", "quadrupole_coupling_size_MHz": 24.7, "highest_NQR_line_MHz": 5.25}, "Sc2": {"Vzz_1e21_V_per_m2": 2.54, "asymmetry": 0.41, "Vzz_axis": "towards a neighbouring F", "isotope": "45Sc", "quadrupole_coupling_size_MHz": 13.5, "highest_NQR_line_MHz": 2.84}, "N1": {"Vzz_1e21_V_per_m2": -0.66, "asymmetry": 0.96, "isotope": "14N", "quadrupole_coupling_size_MHz": 0.326, "highest_NQR_line_MHz": 0.323}, "N2": {"Vzz_1e21_V_per_m2": -6.2, "asymmetry": 0.11, "isotope": "14N", "quadrupole_coupling_size_MHz": 3.07, "highest_NQR_line_MHz": 2.38}, "H1": {"Vzz_1e21_V_per_m2": 3.07, "asymmetry": 0.01, "isotope": "2H", "quadrupole_coupling_size_MHz": 0.212, "highest_NQR_line_MHz": 0.16}, "H2": {"Vzz_1e21_V_per_m2": 2.6, "asymmetry": 0.03, "isotope": "2H", "quadrupole_coupling_size_MHz": 0.18, "highest_NQR_line_MHz": 0.136}, "H3": {"Vzz_1e21_V_per_m2": 2.83, "asymmetry": 0.01, "isotope": "2H", "quadrupole_coupling_size_MHz": 0.196, "highest_NQR_line_MHz": 0.147}, "H4": {"Vzz_1e21_V_per_m2": 2.82, "asymmetry": 0.02, "isotope": "2H", "quadrupole_coupling_size_MHz": 0.195, "highest_NQR_line_MHz": 0.147}, "H5": {"Vzz_1e21_V_per_m2": 3.23, "asymmetry": 0.08, "isotope": "2H", "quadrupole_coupling_size_MHz": 0.223, "highest_NQR_line_MHz": 0.172}, "H6": {"Vzz_1e21_V_per_m2": 3.29, "asymmetry": 0.09, "isotope": "2H", "quadrupole_coupling_size_MHz": 0.227, "highest_NQR_line_MHz": 0.175}, "H7": {"Vzz_1e21_V_per_m2": 3.65, "asymmetry": 0.09, "isotope": "2H", "quadrupole_coupling_size_MHz": 0.252, "highest_NQR_line_MHz": 0.195}, "F1": {"Vzz_1e21_V_per_m2": -1.66, "asymmetry": 0.12}, "F2": {"Vzz_1e21_V_per_m2": -0.72, "asymmetry": 0.63}, "F3": {"Vzz_1e21_V_per_m2": 4.13, "asymmetry": 0.52}, "F4": {"Vzz_1e21_V_per_m2": 1.98, "asymmetry": 0.72}, "F5": {"Vzz_1e21_V_per_m2": 1.19, "asymmetry": 0.59}}}, "structure": {"cell": {"a": 10.205, "b": 6.719, "c": 7.66, "beta": 115.07}, "sites": [["Sc", "2a", 0, 0, 0], ["Sc", "2b", 0, 0.0038, 0.5], ["N", "4c", 0.0986, 0.5108, 0.3419], ["N", "4c", 0.2359, 0.0022, 0.053], ["H", "4c", 0.0195, 0.6031, 0.3443], ["H", "4c", 0.0601, 0.4368, 0.211], ["H", "4c", 0.1296, 0.4106, 0.4541], ["H", "4c", 0.1855, 0.5976, 0.3551], ["H", "4c", 0.2163, 0.6255, 0.8674], ["H", "4c", 0.217, 0.3833, 0.8597], ["H", "4c", 0.2367, 0.4956, 0.0597], ["F", "2a", 0, 0.2978, 0], ["F", "2a", 0, 0.714, 0], ["F", "4c", 0.0757, 0.011, 0.2922], ["F", "4c", 0.1335, 0.7901, 0.651], ["F", "4c", 0.1502, 0.2161, 0.6317]], "relaxed_in": "r²SCAN+rVV10", "starting_structure": "a guess, made by putting other elements into another crystal's structure, and relaxing or resizing it with learned potentials"}, "ground_state": {"method": "r²SCAN+rVV10", "program": "dft", "energy_above_hull_meV_per_atom": 0, "magnetic_order": "none"}, "notes_on_the_results": {"notes": ["Where the asymmetry is near 1, Vzz's sign and axis say little.", "The remaining notes are on the crystal's structure and ground state.", "The crystal's relaxation began in space group P1 with 28 atoms in the primitive cell, and ended within 0.03 Å of the higher symmetry of space group C2.", "Started from a learned potential's guess instead, DFT relaxes the crystal into another form, with space group P-1 and 8.72 Å³ per atom, which is 3 meV per atom lower."]}, "run_times": {"this_property": ["r²SCAN+rVV10 single point with electric field gradients (28 atoms, 168 k-points): 20 s on 16 vCPUs (Intel Xeon)."]}}